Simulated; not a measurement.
{"formula": "Ca2Pt4GaSi3", "space_group": "P-4m2", "property": "plasma frequency and Fermi velocity", "method": {"name": "r²SCAN", "program": "The DFT code and BoltzTraP2 26.3.1", "known_error": "In our tests on 28 metals, its plasma frequencies missed the measured ones by 13% in the median and were mostly too high, most of all in the magnets Fe and FeSn, at 1.7 and 2.6 times the measured."}, "notes": ["BoltzTraP2 interpolated the bands from 288 irreducible k-points. The sums over the Fermi surface are at 300 K, without spin–orbit coupling. The plasma frequency is Drude's, unscreened. All electrons are taken to have one mean free path λ, which isn't calculated. Correlations that make electrons heavier are left out."], "values": {"plasma_frequency_eV": 4.61, "rms_fermi_velocity_1e5_m_per_s": 5.51, "resistivity_times_mean_free_path_1e-16_ohm_m2": 13.2, "lowest_plasma_frequency_eV": 2.55, "highest_plasma_frequency_eV": 5.35, "resistivity_times_mean_free_path_along_best_axis_1e-16_ohm_m2": 9.91, "resistivity_times_mean_free_path_along_worst_axis_1e-16_ohm_m2": 38.9}, "structure": {"cell": {"a": 4.198, "c": 10.024}, "sites": [["Ca", "2g", 0, 0.5, 0.2521], ["Pt", "1a", 0, 0, 0], ["Pt", "1b", 0.5, 0.5, 0], ["Pt", "2g", 0, 0.5, 0.635], ["Ga", "1c", 0.5, 0.5, 0.5], ["Si", "1d", 0, 0, 0.5], ["Si", "2g", 0, 0.5, 0.8714]], "relaxed_in": "r²SCAN", "starting_structure": "a calculated one from the Alexandria database"}, "ground_state": {"method": "r²SCAN", "program": "dft", "energy_above_hull_meV_per_atom": 5, "magnetic_order": "none"}, "notes_on_the_results": {"notes": ["The plasma frequency is 5.35 eV in the ab plane and 2.55 along c, with a root mean square of 4.61. On their own k-mesh, these sums have 0.47 states per eV and atom at the Fermi level.", "The resistivity times λ is 9.91 × 10⁻¹⁶ Ω m² in the ab plane and 38.9 along c, with a harmonic mean of 13.2."]}, "run_times": {"this_property": ["r²SCAN single point with band energies (10 atoms, 256 k-points, bands at 50 k-points): 23 s on 4 vCPUs (AMD EPYC).", "r²SCAN single point with band energies, 4 runs (10 atoms, 256 k-points): from 12 s (bands at 126 k-points) to 29 s (bands at 320 k-points) on 16 vCPUs (AMD EPYC), summing to 79 s.", "BoltzTraP2, band interpolation and Boltzmann transport, 3 runs (10 atoms, 8 bands): from 4 s (50 irreducible k-points) to 6 s (288 irreducible k-points) on 4 vCPUs (Intel Xeon), summing to 15 s.", "Together these used 24 vCPU-minutes."]}}